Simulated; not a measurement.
{"formula": "TiNiIrZn", "space_group": "F-43m", "property": "Mössbauer parameters", "of": {"nucleus": "193Ir"}, "method": {"name": "r²SCAN", "program": "dft", "known_error": "In our tests its isomer shifts missed 7 measured ones by 0.12 mm/s on average, of a range of 2.5, but none was in an alloy."}, "notes": ["The parameters are for atoms at rest. They are calculated with harder PAW data than usual. Velocities are for the γ ray of 73 keV.", "The hyperfine field rests on the calculated magnetic order, leaves out its orbital and dipolar parts, which can be as large, and isn't given as a value. It has hardly been tested at this nucleus, and may be several times off.", "The isomer shift is against Ir metal, from the density at the nucleus by a straight line that is fitted to the measured shifts of 7 sites. So few sites make the known error itself unsure, and five of them are complex ions, which we calculated in salts of our own choice.", "The values leave out spin–orbit coupling."], "caution": "The crystal's structure or ground state is in some doubt; see the notes after the results.", "values": {"sites": {"Ir": {"isomer_shift_mm_per_s": 1.18, "quadrupole_splitting_mm_per_s": 0, "contact_hyperfine_field_T": null}}}, "structure": {"cell": {"a": 5.981}, "sites": [["Ti", "4a", 0, 0, 0], ["Ni", "4c", 0.25, 0.25, 0.25], ["Ir", "4d", 0.75, 0.75, 0.75], ["Zn", "4b", 0.5, 0.5, 0.5]], "relaxed_in": "r²SCAN", "starting_structure": "a calculated one from the Alexandria database"}, "ground_state": {"method": "r²SCAN", "program": "dft", "energy_above_hull_meV_per_atom": 26, "magnetic_order": "ferromagnetic", "kind_of_order_is_decided_in_this_method": false}, "notes_on_the_results": {"notes": ["At Ir the calculation gives a contact hyperfine field of +66.2 T, counted as positive along the crystal's net spin moment.", "By Löwdin's projections, Ir's d orbitals hold 8.23 electrons. These counts move charge from anions to cations, so they compare only between sites with like neighbours, and to about 0.03 electron.", "The remaining notes are on the crystal's structure and ground state.", "Another structure of this formula, one from Alexandria in space group I-4m2, lies 26 meV per atom below the crystal.", "The magnetic order is undecided, since the lowest states are too close to rank with confidence. DFT often gives a metal weak moments that the real one lacks, so this one's may not be real."]}, "run_times": {"this_property": ["r²SCAN single point with electric field gradients (4 atoms, 27×27×27 k-mesh, spin-polarised, 800 eV cutoff): 2.8 min on 16 vCPUs (AMD EPYC).", "r²SCAN single point with electric field gradients (4 atoms, 19×19×19 k-mesh, spin-polarised, 800 eV cutoff): 3.0 min on 4 vCPUs (AMD EPYC).", "r²SCAN single point (4 atoms, 16×16×16 k-mesh, spin-polarised): 83 s on 4 vCPUs (AMD EPYC).", "Together these used 62 vCPU-minutes."]}}